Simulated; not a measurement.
{"formula": "In3Ga5O12", "space_group": "Ia-3d", "property": "Bader charges", "method": {"name": "r²SCAN, with Bader's analysis of the density", "program": "our DFT code", "known_error": "In our tests on over 100 crystals, our DFT code's and VASP's mean charges of an element differed by 0.01 e in the median, and by about 0.3 e at most, in perchlorates, where our DFT code's match a calculation with all the electrons."}, "notes": ["Sites are numbered by element in the order of the structure's list, and are given only where an element's atoms differ by 0.05 e or more.", "A Bader charge is not an oxidation state: in a salt it's usually smaller, and in an alloy it also counts how the atoms share the space.", "Our own script averages the atoms' charges, and gives any maximum of the density on a bond between two like atoms of a non-metal or metalloid to those atoms.", "The remaining notes are on the crystal's structure and ground state.", "The gap of an oxide of Zn, Cd, In or tetravalent Sn in r²SCAN is often half the real one."], "values": {"mean_charges_e": {"In": 2.0, "Ga": 1.95, "O": -1.31}, "charges_of_unlike_sites_e": {"Ga1": 2.03, "Ga2": 1.91}, "mean_basin_volumes_Å3": {"In": 11.6, "Ga": 8.0, "O": 12.3}}, "structure": {"cell": {"a": 12.109}, "sites": [["In", "24c", 0.125, 0, 0.25], ["Ga", "16a", 0, 0, 0], ["Ga", "24d", 0.375, 0, 0.25], ["O", "96h", 0.0251, 0.0562, 0.6514]], "relaxed_in": "r²SCAN", "starting_structure": "a calculated one from the Alexandria database"}, "ground_state": {"method": "r²SCAN", "program": "our DFT code", "energy_above_hull_meV_per_atom": 44, "magnetic_order": "none"}, "run_times": {"this_property": ["Our DFT code, r²SCAN single point with Bader charges (80 atoms, 4×4×4 k-mesh): 42 s on 16 vCPUs (AMD EPYC)."]}}